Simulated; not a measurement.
{"series": "Ions by the loss of Me from MMe3(iPr), in the gas", "what_changes": "the central atom, M", "about": "These values are gathered from the members' own records, and the series may have further members that aren't given here. A pair of members is compared in the methods that have both. The methods disagree on it if two put it in opposite orders, each by more than any stated margin, and it's otherwise too close to tell if one is within that margin. Signs are counted likewise. A percentage is null where the mean size is within the margin. Agreement between methods doesn't show that they're right.", "quantities": [{"quantity": "the threshold at 0 K of dissociative attachment, with the electron on what is lost, in eV", "methods_and_checks": ["A threshold is the least energy that an electron has to bring for the parts at rest, with no barrier or resonance calculated, and a negative one means that the step gives out energy. Single points in PySCF, in a triple-zeta basis with diffuse functions (quadruple zeta for CCSD(T)), on ωB97X-D3(BJ) structures, with a shared spin–orbit shift and, unless the value is vertical, zero-point energy. A member may never have been made. Each ion has the lowest form that any start reached. Other isomers weren't searched for, and may lie lower. Thresholds of attachment aren't checked against measurements."], "members": [{"member": "e⁻ + SiMe3(iPr) → SiMe2(iPr) + CH3⁻", "ωB97M-V": 3.98, "PBE0-D3(BJ)": 3.86, "r²SCAN-D4": 3.75, "B2GP-PLYP-D3(BJ)": 3.9, "CCSD(T)": 3.88}, {"member": "e⁻ + GeMe3(iPr) → GeMe2(iPr) + CH3⁻", "ωB97M-V": 3.39, "PBE0-D3(BJ)": 3.41, "r²SCAN-D4": 3.29, "B2GP-PLYP-D3(BJ)": 3.44, "CCSD(T)": 3.42}, {"member": "e⁻ + SnMe3(iPr) → SnMe2(iPr) + CH3⁻", "ωB97M-V": 2.93, "PBE0-D3(BJ)": 2.95, "r²SCAN-D4": 2.8, "B2GP-PLYP-D3(BJ)": 2.96, "CCSD(T)": 2.94}], "agreement": {"margin": 0.05, "all methods": {"on_each_member's_sign": {"agree": 3, "disagree": 0}, "on_each_pair's_order": {"agree": 3, "disagree": 0}}, "PBE0-D3(BJ) against ωB97M-V": {"on_each_member's_sign": {"agree": 3, "disagree": 0}, "on_each_pair's_order": {"agree": 3, "disagree": 0}, "mean_difference": -0.0267, "mean_absolute_difference_as_percent_of_the_mean_size": 1.6, "mean_absolute_difference_in_changes_between_members_as_percent_of_their_mean_size": 13.3}, "r²SCAN-D4 against ωB97M-V": {"on_each_member's_sign": {"agree": 3, "disagree": 0}, "on_each_pair's_order": {"agree": 3, "disagree": 0}, "mean_difference": -0.153, "mean_absolute_difference_as_percent_of_the_mean_size": 4.5, "mean_absolute_difference_in_changes_between_members_as_percent_of_their_mean_size": 12.4}, "B2GP-PLYP-D3(BJ) against ωB97M-V": {"on_each_member's_sign": {"agree": 3, "disagree": 0}, "on_each_pair's_order": {"agree": 3, "disagree": 0}, "mean_difference": 0.0, "mean_absolute_difference_as_percent_of_the_mean_size": 1.6, "mean_absolute_difference_in_changes_between_members_as_percent_of_their_mean_size": 12.4}, "CCSD(T) against ωB97M-V": {"on_each_member's_sign": {"agree": 3, "disagree": 0}, "on_each_pair's_order": {"agree": 3, "disagree": 0}, "mean_difference": -0.02, "mean_absolute_difference_as_percent_of_the_mean_size": 1.4, "mean_absolute_difference_in_changes_between_members_as_percent_of_their_mean_size": 12.4}}}, {"quantity": "the threshold at 0 K of dissociative ionisation, in eV", "methods_and_checks": ["A threshold is the least energy that an electron has to bring for the parts at rest, with no barrier or resonance calculated, and a negative one means that the step gives out energy. Single points in PySCF, in a triple-zeta basis with diffuse functions (quadruple zeta for CCSD(T)), on ωB97X-D3(BJ) structures, with a shared spin–orbit shift and, unless the value is vertical, zero-point energy. A member may never have been made. Each ion has the lowest form that any start reached. Other isomers weren't searched for, and may lie lower. The check that follows covers only the members that are marked as within it. On 16 measured thresholds of dissociative ionisation (of halomethanes, three hydrides and three carbonyls), ωB97M-V is off by a mean of 0.25 eV (2.1%), which passes the limit of 3% that was set beforehand, as do its trends."], "members": [{"member": "e⁻ + SiMe3(iPr) → SiMe2(iPr)⁺ + CH3 + 2 e⁻", "ωB97M-V": 9.98, "PBE0-D3(BJ)": 9.91, "r²SCAN-D4": 9.79, "B2GP-PLYP-D3(BJ)": 9.9, "CCSD(T)": 10.09}, {"member": "e⁻ + GeMe3(iPr) → GeMe2(iPr)⁺ + CH3 + 2 e⁻", "ωB97M-V": 9.58, "PBE0-D3(BJ)": 9.49, "r²SCAN-D4": 9.41, "B2GP-PLYP-D3(BJ)": 9.54, "CCSD(T)": 9.7}, {"member": "e⁻ + SnMe3(iPr) → SnMe2(iPr)⁺ + CH3 + 2 e⁻", "ωB97M-V": 9.19, "PBE0-D3(BJ)": 9.06, "r²SCAN-D4": 8.96, "B2GP-PLYP-D3(BJ)": 9.09, "CCSD(T)": 9.25}], "agreement": {"margin": 0.05, "all methods": {"on_each_member's_sign": {"agree": 3, "disagree": 0}, "on_each_pair's_order": {"agree": 3, "disagree": 0}}, "PBE0-D3(BJ) against ωB97M-V": {"on_each_member's_sign": {"agree": 3, "disagree": 0}, "on_each_pair's_order": {"agree": 3, "disagree": 0}, "mean_difference": -0.0967, "mean_absolute_difference_as_percent_of_the_mean_size": 1.0, "mean_absolute_difference_in_changes_between_members_as_percent_of_their_mean_size": 7.6}, "r²SCAN-D4 against ωB97M-V": {"on_each_member's_sign": {"agree": 3, "disagree": 0}, "on_each_pair's_order": {"agree": 3, "disagree": 0}, "mean_difference": -0.197, "mean_absolute_difference_as_percent_of_the_mean_size": 2.1, "mean_absolute_difference_in_changes_between_members_as_percent_of_their_mean_size": 7.6}, "B2GP-PLYP-D3(BJ) against ωB97M-V": {"on_each_member's_sign": {"agree": 3, "disagree": 0}, "on_each_pair's_order": {"agree": 3, "disagree": 0}, "mean_difference": -0.0733, "mean_absolute_difference_as_percent_of_the_mean_size": 0.8, "mean_absolute_difference_in_changes_between_members_as_percent_of_their_mean_size": 7.6}, "CCSD(T) against ωB97M-V": {"on_each_member's_sign": {"agree": 3, "disagree": 0}, "on_each_pair's_order": {"agree": 3, "disagree": 0}, "mean_difference": 0.0967, "mean_absolute_difference_as_percent_of_the_mean_size": 1.0, "mean_absolute_difference_in_changes_between_members_as_percent_of_their_mean_size": 7.6}}}, {"quantity": "the threshold at 0 K of dissociative attachment, with the electron on what remains, in eV", "methods_and_checks": ["A threshold is the least energy that an electron has to bring for the parts at rest, with no barrier or resonance calculated, and a negative one means that the step gives out energy. Single points in PySCF, in a triple-zeta basis with diffuse functions (quadruple zeta for CCSD(T)), on ωB97X-D3(BJ) structures, with a shared spin–orbit shift and, unless the value is vertical, zero-point energy. A member may never have been made. Each ion has the lowest form that any start reached. Other isomers weren't searched for, and may lie lower. Thresholds of attachment aren't checked against measurements."], "members": [{"member": "e⁻ + SiMe3(iPr) → SiMe2(iPr)⁻ + CH3", "ωB97M-V": 2.98, "PBE0-D3(BJ)": 2.95, "r²SCAN-D4": 2.79, "B2GP-PLYP-D3(BJ)": 2.95, "CCSD(T)": 2.89}, {"member": "e⁻ + GeMe3(iPr) → GeMe2(iPr)⁻ + CH3", "ωB97M-V": 2.12, "PBE0-D3(BJ)": 2.14, "r²SCAN-D4": 1.92, "B2GP-PLYP-D3(BJ)": 2.13, "CCSD(T)": 2.11}, {"member": "e⁻ + SnMe3(iPr) → SnMe2(iPr)⁻ + CH3", "ωB97M-V": 1.34, "PBE0-D3(BJ)": 1.33, "r²SCAN-D4": 1.08, "B2GP-PLYP-D3(BJ)": 1.27, "CCSD(T)": 1.29}], "agreement": {"margin": 0.05, "all methods": {"on_each_member's_sign": {"agree": 3, "disagree": 0}, "on_each_pair's_order": {"agree": 3, "disagree": 0}}, "PBE0-D3(BJ) against ωB97M-V": {"on_each_member's_sign": {"agree": 3, "disagree": 0}, "on_each_pair's_order": {"agree": 3, "disagree": 0}, "mean_difference": -0.00667, "mean_absolute_difference_as_percent_of_the_mean_size": 0.9, "mean_absolute_difference_in_changes_between_members_as_percent_of_their_mean_size": 3.0}, "r²SCAN-D4 against ωB97M-V": {"on_each_member's_sign": {"agree": 3, "disagree": 0}, "on_each_pair's_order": {"agree": 3, "disagree": 0}, "mean_difference": -0.217, "mean_absolute_difference_as_percent_of_the_mean_size": 10.1, "mean_absolute_difference_in_changes_between_members_as_percent_of_their_mean_size": 4.3}, "B2GP-PLYP-D3(BJ) against ωB97M-V": {"on_each_member's_sign": {"agree": 3, "disagree": 0}, "on_each_pair's_order": {"agree": 3, "disagree": 0}, "mean_difference": -0.03, "mean_absolute_difference_as_percent_of_the_mean_size": 1.7, "mean_absolute_difference_in_changes_between_members_as_percent_of_their_mean_size": 4.9}, "CCSD(T) against ωB97M-V": {"on_each_member's_sign": {"agree": 3, "disagree": 0}, "on_each_pair's_order": {"agree": 3, "disagree": 0}, "mean_difference": -0.05, "mean_absolute_difference_as_percent_of_the_mean_size": 2.3, "mean_absolute_difference_in_changes_between_members_as_percent_of_their_mean_size": 4.9}}}]}